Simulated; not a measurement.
{"formula": "Mg2MnVO6", "space_group": "P1", "property": "orbital make-up of the electronic states", "method": {"name": "r²SCAN+U (U = 1.7 eV on Mn and 1 eV on V), with Löwdin's projections of the states", "program": "our DFT code", "known_error": "In our tests on eleven compounds of Cr to Ni, VASP's U, which acts on other orbitals than our DFT code's, gave the d states 1 to 9 points more of the valence edge, in one made the lowest empty state another band's, and moved the d states' centre up by up to 0.4 eV and the anion's p down by up to 0.6 in the five where those were compared, while another choice of orbitals often changes a share by 10 to 60% of itself."}, "notes": ["Our DFT code projects the states on free atoms' orbitals, made orthogonal by Löwdin's method, and our own script averages over energy, so counts and shares are approximate.", "A shell's centre is the mean energy of the middle 80% of its filled states, over all its element's atoms, and its marks are the means around their 10% and 90% points. Its count includes its share of the bonds, so a formally empty shell has one too.", "What a shell has below the lowest energy that is counted, as in the 2s bands of N, O and F, is left out, so its count can be short.", "Energies are from the valence-band top, and states are counted down to −12 eV. A shell may have gaps between its marks, so its centre is a mean and needn't be a level. Weight in a distant band can pull a mark far out, and the centre too.", "The U lowers the filled states of the shell that it acts on and raises the empty ones, so these figures depend on its size.", "The shares of the highest filled and the lowest empty state are means over any states that are degenerate with them. Those within 0.3 eV can differ, since a flatter band nearby can outweigh that state.", "The rest of the states lies in shells that aren't named, such as most elements' outer s, or in no orbital, as between the atoms. Most metals' empty p shells aren't projected on, so their neighbours' counts and shares take in part of that weight.", "The remaining notes are on the crystal's structure and ground state.", "In our tests on oxides, the gap in r²SCAN with a U missed measured ones by 0.5 eV on average, and was about as often too wide as too narrow.", "r²SCAN+U can choose the wrong magnetic order, or give one to a crystal that really has none."], "caution": "The crystal's structure or ground state is in some doubt; see the notes after the results.", "values": {"filled_shells": {"Mn 3d": {"electrons_per_atom": 4.9, "centre_eV": -3.93, "lower_mark_eV": -6.1, "upper_mark_eV": -1.2}, "V 3d": {"electrons_per_atom": 2.8, "centre_eV": -4.8, "lower_mark_eV": -6.3, "upper_mark_eV": -2.0}, "O 2p": {"electrons_per_atom": 5.1, "centre_eV": -3.66, "lower_mark_eV": -6.0, "upper_mark_eV": -1.7}}, "shares_within_0.3_eV_of_the_valence_band_top_percent": {"O 2p": 51, "Mn 3d": 33, "V 3d": 11, "the rest": 4}, "shares_within_0.3_eV_of_the_conduction_band_bottom_percent": {"V 3d": 46, "O 2p": 27, "Mn 3d": 22, "the rest": 5}, "shares_of_the_highest_filled_state_percent": {"O 2p": 55, "Mn 3d": 32, "V 3d": 10, "the rest": 4}, "shares_of_the_lowest_empty_state_percent": {"V 3d": 47, "O 2p": 24, "Mn 3d": 24, "the rest": 5}, "other_spins_edge_below_the_valence_band_top_eV": 1.5, "other_spins_edge_above_the_conduction_band_bottom_eV": 0.62, "top_and_bottom_have_opposite_spins": false}, "structure": {"cell": {"a": 4.976, "b": 5.048, "c": 5.34, "alpha": 61.93, "beta": 89.47, "gamma": 61.19}, "sites": [["Mg", "1a", 0, 0, 0], ["Mg", "1a", 0.4945, 0.0168, 0.481], ["Mn", "1a", 0.7825, 0.4374, 0.3543], ["V", "1a", 0.2833, 0.4253, 0.8536], ["O", "1a", 0.0752, 0.5157, 0.1649], ["O", "1a", 0.2091, 0.8578, 0.6983], ["O", "1a", 0.3985, 0.9539, 0.1469], ["O", "1a", 0.5623, 0.2689, 0.6623], ["O", "1a", 0.6871, 0.2479, 0.1703], ["O", "1a", 0.9304, 0.5189, 0.6602]], "relaxed_in": "r²SCAN+U (U = 1.7 eV on Mn and 1 eV on V)", "starting_structure": "a calculated one from the Alexandria database"}, "ground_state": {"method": "r²SCAN+U", "program": "our DFT code", "energy_above_hull_meV_per_atom": 96, "magnetic_order": "ferromagnetic"}, "notes_on_the_results": {"notes": ["The remaining notes are on the crystal's structure and ground state.", "The electrons with a U may settle in several states, and this is the lowest that a search found in this cell."]}, "run_times": {"this_property": ["Our DFT code, r²SCAN+U single point with density of states (10 atoms, 392 k-points, 2,340-point k-mesh for the density of states, spin-polarised): 2.1 min on 16 vCPUs (AMD EPYC)."]}}